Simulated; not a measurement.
{"formula": "Sn2OF5", "space_group": "C2/m", "property": "Seebeck coefficient against doping and temperature", "of": {"carriers": "holes"}, "method": {"name": "Boltzmann equation at a constant relaxation time, on HSE06's bands with spin–orbit coupling, as our own script fitted them to its levels and r²SCAN's", "program": "The DFT code and BoltzTraP2 26.3.1"}, "notes": ["BoltzTraP2 interpolated the bands from 321 k-points that symmetry leaves distinct, and misses further points near the edges by about 1 meV.", "Each mass is that of one parabolic band with as many holes and the same conductivity or Seebeck coefficient.", "The values without an axis are for grains of all orientations side by side. In so low a symmetry the axes are the conductivity's principal ones, which are found anew at each doping and temperature.", "While one sign of carrier conducts, the coefficient depends on how the relaxation time changes with energy, and not on its length. The second set of values has scattering in proportion to the density of states, which in doped crystals missed measurements by more, nearly always falling short, and sometimes had the wrong sign.", "The highest power factor is sought among the dopings of 10¹⁷ to 10²¹ per cm³ that give the coefficient the carriers' own sign, and leave the Fermi level within 0.5 eV of the gap.", "Doping only moves the Fermi level in the static crystal's bands, which is crude at 10²¹ per cm³. Phonon drag and polarons are left out, and whether the crystal can be so doped or so heated isn't calculated.", "The remaining notes are on the crystal's structure and ground state.", "The gap of a halide in r²SCAN is typically 25 to 35% too narrow, by our tests."], "caution": "Some of these results are doubtful; see the notes after them.", "values": {"net_doping_per_cm3": [1e+18, 1e+19, 1e+20, 1e+21], "seebeck_coefficient_microvolt_per_K": {"300 K": [709, 511, 314, 125], "600 K": [762, 564, 366, 165], "900 K": [782, 584, 385, 182]}, "seebeck_coefficient_with_scattering_by_density_of_states_microvolt_per_K": {"300 K": [664, 466, 276, 128], "600 K": [773, 574, 378, 192], "900 K": [813, 615, 417, 220]}, "seebeck_coefficient_by_axis_microvolt_per_K": {"best conducting": {"300 K": [712, 514, 317, 125], "600 K": [760, 562, 363, 160], "900 K": [777, 579, 380, 176]}, "second": {"300 K": [706, 508, 312, 130], "600 K": [774, 575, 377, 180], "900 K": [798, 599, 401, 199]}, "third": {"300 K": [684, 486, 291, 111], "600 K": [753, 554, 356, 161], "900 K": [785, 586, 388, 190]}}, "conductivity_over_relaxation_time_1e18_per_ohm_m_s": {"300 K": [0.012, 0.12, 1.2, 11], "600 K": [0.011, 0.11, 1.1, 10], "900 K": [0.0096, 0.096, 0.96, 9.2]}, "conductivity_over_relaxation_time_by_axis_1e18_per_ohm_m_s": {"best conducting": {"300 K": [0.026, 0.26, 2.6, 25], "600 K": [0.023, 0.23, 2.3, 22], "900 K": [0.021, 0.21, 2.1, 20]}, "second": {"300 K": [0.0073, 0.073, 0.72, 6.6], "600 K": [0.0067, 0.067, 0.67, 6.5], "900 K": [0.0065, 0.065, 0.65, 6.4]}, "third": {"300 K": [0.0023, 0.023, 0.22, 1.8], "600 K": [0.0018, 0.018, 0.17, 1.6], "900 K": [0.0016, 0.016, 0.16, 1.5]}}, "fermi_level_below_the_valence_band_top_eV": {"300 K": [-0.15, -0.09, -0.03, 0.05], "600 K": [-0.35, -0.23, -0.11, 0.03], "900 K": [-0.56, -0.38, -0.2, 0.0]}, "conductivity_mass_in_electron_masses": {"300 K": [2.3, 2.3, 2.4, 2.5], "600 K": [2.7, 2.7, 2.7, 2.8], "900 K": [2.9, 2.9, 2.9, 3.1]}, "seebeck_mass_in_electron_masses": {"300 K": [5.3, 5.3, 5.3, 4.8], "600 K": [4.0, 4.0, 4.0, 3.5], "900 K": [3.1, 3.1, 3.1, 2.7]}, "highest_power_factor_over_relaxation_time_1e10_W_per_m_K2_s": {"300 K": 19, "600 K": 28, "900 K": 30}, "doping_at_that_power_factor_per_cm3": {"300 K": 6e+20, "600 K": 8e+20, "900 K": 9e+20}, "seebeck_coefficient_at_that_power_factor_microvolt_per_K": {"300 K": 168, "600 K": 185, "900 K": 193}, "gap_of_these_bands_eV": 3.32}, "structure": {"cell": {"a": 9.185, "b": 6.685, "c": 8.33, "beta": 116.46}, "sites": [["Sn", "2a", 0, 0, 0], ["Sn", "2c", 0, 0, 0.5], ["Sn", "4i", 0.4718, 0, 0.1759], ["O", "4g", 0, 0.3053, 0], ["F", "4i", 0.1038, 0, 0.2609], ["F", "4i", 0.2225, 0, -0.0014], ["F", "4i", 0.2995, 0, 0.6473], ["F", "8j", 0.087, 0.2908, 0.7001]], "relaxed_in": "r²SCAN", "starting_structure": "a measured one from the Crystallography Open Database"}, "ground_state": {"method": "r²SCAN", "program": "dft", "energy_above_hull_meV_per_atom": 0, "magnetic_order": "none"}, "notes_on_the_results": {"notes": ["The bands are r²SCAN's, corrected by a fit to HSE06's own levels at 38 k-points. Near the edges the fit misses a point that is left out of it by about 1 meV, on average.", "The bands have a gap of 3.32 eV, against a gap of 2.55 eV in r²SCAN with spin–orbit coupling.", "Within 0.3 eV of their top, the valence bands have maxima at a point near k = (0, 0.58, 0.5) (2 valleys). Here k is in the reciprocal axes of the conventional cell. Valleys with a barrier of under 15 meV between them count as one."], "on_the_method": {"known_error": "In our only tests with gaps over 1 eV in r²SCAN, on three oxides and TiCoSb, whose gaps reach 2.2 eV, it fell short of all 14 measured coefficients, typically by a third."}}, "run_times": {"this_property": ["r²SCAN+SOC single point with band energies, 7 runs (16 atoms, 48 k-points): from 11 s (bands at 8 k-points) to 39 s (bands at 88 k-points) on 16 vCPUs (AMD EPYC), summing to 3.1 min.", "Gaussian-process model of a hybrid's correction to the bands, 3 runs: 1 to 2 s each on 4 vCPUs (AMD EPYC), summing to 5 s.", "HSE06+SOC single point with band energies, 2 runs (16 atoms, 18 k-points, light settings): 2.0 min (bands at 12 k-points) and 2.8 min (bands at 18 k-points) on 16 vCPUs (AMD EPYC).", "BoltzTraP2, band interpolation and Boltzmann transport (16 atoms, 2 bands, 321 irreducible k-points): 4 s on 4 vCPUs (AMD EPYC).", "BoltzTraP2, band interpolation and search for valleys (16 atoms, 2 bands, 321 irreducible k-points): 3 s on 4 vCPUs (AMD EPYC).", "Together these used 2.1 vCPU-hours."]}}